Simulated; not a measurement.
{"property": "formation energy and charge levels of a defect in a 2D semiconductor or insulator", "host": "monolayer GaS (GaSe type)", "formula": "GaS", "defect": "the atoms of OH on a site of S", "symbol": "OH_S", "series": ["Groups on a site of S, in monolayer GaS, with what is put in changing", "Monolayers with OH on the site of an anion, with the host changing"], "method": "Plane-wave PAW DFT in our DFT code, on a free-standing monolayer that repeats only in its plane, with no symmetry and no vibrations. r²SCAN+rVV10 made 91 rough relaxations in a cell of 48 sites at one k-point, from different sites, remade bonds, random moves and net spins, and from the lowest neutral shapes among 120 relaxations in the learned potential PET-MAD and in another. r²SCAN+rVV10 relaxed the lowest few at each charge in the main cell of 144 sites at Γ, and HSE06, which has no dispersion here, relaxed the lowest few of those, and each charge's shape at the next. r²SCAN+rVV10 also tried HSE06's lowest. rev-vdW-DF2 relaxed only r²SCAN+rVV10's lowest, or failing that HSE06's. Each of these three functionals has its own lattice, which is held. Forces were brought under 0.025 eV/Å. The charges from −2 to +2 were tried. The screened hybrid is a single point on HSE06's structure. It is r²SCAN with a share of exact exchange that follows the sheet's calculated screening, from 15% at short range to 100% at long range. Spin–orbit coupling is only in the values that name it, which are single points with any moment along the normal. Each listed charge's lowest state in the main cell was tested by our DFT code's search for lower electronic states. A charged cell is corrected to a lone defect by our own form of the dielectric-slab correction (after Komsa and others, Phys. Rev. X 4, 031044), with r²SCAN+rVV10's static polarisabilities and the far atoms' potentials.", "lab_check_and_known_error": "This kind missed its lab check for levels, sites and ionisation energies, and passed it for the type of doping. The levels were measured by tunnelling in Mo and W dichalcogenides on substrates, while these sheets are free, and are themselves uncertain by 0.1 to 0.35 eV. With spin–orbit shifts added, HSE06's one-electron levels missed 21 measured depths by 0.30 eV on average (14% of the gap, against a mark of 10%), mostly by being shallower, and ordered 87% of clearly different pairs rightly. Its charge transition levels missed 12 by 0.29 eV (15%), the screened hybrid's by 0.27 (14%), and both ordered only 55% rightly. HSE06 had the measured type of doping in 24 of 26 cases, and the site, shape or spin in 10 of 14, some of them measured on thicker crystals, and two hosts' ionisation energies missed by 3% on average. Before doubtful measurements were set aside those were 25 of 29, 10 of 15 and, for three hosts, 6%. No formation energy was checked against a measurement. In r²SCAN+rVV10, and mostly in Mo and W dichalcogenides, a cell about twice as large moved formation energies and levels by 0.02 eV on average (under 1% of the mean energy or gap), though a shallow carrier's can move by 0.2. In that functional VASP repeated 49 formation energies to 0.02 eV on average (0.7% of their mean size), and 99 levels to under 0.01 eV (0.3% of the gap). In 59 cases from across this kind, a search with three times the starts found an HSE06 state that was over 0.1 eV lower (4% of a typical gap) at 10 of 195 charges, by up to 0.85 eV, though at none in a Mo or W dichalcogenide.", "definitions": "A defect counts as named while its guests stay near their sites and no other atom leaves its own by most of a bond. Other defects of the same atoms, such as swaps, weren't searched in full. Charge transition levels are thermodynamic, between the lowest shapes and spins found at each charge, and include the weakly screened energy of charging a sheet in vacuum. Of the band gaps, only the screened hybrid's and G₀W₀'s have that energy too, so a level just beyond another method's edge (a negative depth) can be inside a free sheet's gap. The screened hybrid's depths can be a few tenths of an eV too large, as its gap is mostly wider than G₀W₀'s and lacks spin–orbit coupling. A substrate or a dielectric would narrow the gap, and make donors and acceptors shallower. A carrier spreads over the cell if its mean weight on the outer half of the atoms is over 60% of that on all. A charge that is only such a carrier isn't counted, and a method that doesn't hold a charge has no value for its levels. A defect that is positive at mid-gap acts as a donor, and one that is negative as an acceptor, while a neutral one may still be a deep trap. There two charges are given where a level lies within 0.1 eV, and a neutral defect's spread carrier counts as given up. The screening length is 2π times the in-plane polarisability. One-electron levels are Kohn–Sham eigenvalues above that method's valence band, aligned by the far atoms with no charge correction. They're among the ten bands on either side of the last filled one, less those that spread over the cell. Without spin or spin–orbit coupling each holds two electrons. HSE06's solid reservoirs have r²SCAN+rVV10's cells, which are scaled to its own minimum unless they hold layers, chains or molecules. In a limit that is rich in one of the host's elements, the monolayer sets the other's, and no further compound is considered. A method in which the monolayer is unstable against its elements has no such limits. Heights count from the bent sheet, and nearest atoms are in Å from the defect's middle, with z along the normal. Moments are Hirshfeld's. A small v is a vacancy.", "notes": ["At the charge +2, r²SCAN+rVV10 didn't hold a further hole at the defect.", "At the charge -2, r²SCAN+rVV10 didn't hold a further electron at the defect."], "host_values": {"lattice_constants_Å": {"HSE06": [3.598], "r²SCAN+rVV10": [3.577], "rev-vdW-DF2": [3.61]}, "bonds_in_HSE06_Å": {"Ga–S": [2.33], "Ga–Ga": [2.46]}, "band_gap_eV": {"HSE06": 3.24, "screened hybrid": 4.29, "r²SCAN+rVV10": 2.81, "rev-vdW-DF2": 2.43, "r²SCAN+rVV10 with spin–orbit coupling": 2.8, "G₀W₀ from r²SCAN, on HSE06's structure": 4.25}, "valence_band_from_the_vacuum_eV": {"HSE06": -6.78, "screened hybrid": -7.34, "r²SCAN+rVV10": -6.49, "rev-vdW-DF2": -6.45, "r²SCAN+rVV10 with spin–orbit coupling": -6.49}, "static_screening_length_in_r²SCAN+rVV10_Å": 32.8, "carriers_trapped_by_the_perfect_sheet": {"about": "In the same cells and methods, the sheet with no defect was searched for a pair of holes or of electrons that traps itself, from joined atoms and broken bonds, and in HSE06 for a single carrier, from a few distortions. A positive depth means that they are lower trapped than in the band, and a negative one that the state is metastable. No barrier to trapping was calculated, and none of this was checked against a measurement.", "states": [{"carriers": "two electrons", "structure_in_HSE06": "Of the host's atoms, these have drawn together: Ga–Ga from 4.36 to 2.71 Å. Of the host's atoms, these have drawn apart: Ga–S from 2.33 to 3.26 Å and Ga–S from 2.33 to 3.27 Å.", "transition": "(0/-2)", "below_the_conduction_band_eV": {"HSE06": -0.64, "screened hybrid": -0.13, "r²SCAN+rVV10": -0.77}}, {"carriers": "a hole", "structure_in_HSE06": "No bond is made or broken. The largest moment is 0.12 μB, on Ga.", "transition": "(+1/0)", "above_the_valence_band_eV": {"HSE06": -0.27, "screened hybrid": 0.25}}, {"carriers": "two holes", "structure_in_HSE06": "Of the host's atoms, these have drawn apart: Ga–Ga from 2.46 to 4.32 Å.", "transition": "(+2/0)", "above_the_valence_band_eV": {"HSE06": -0.43, "screened hybrid": 0.01, "r²SCAN+rVV10": -0.83}}]}, "formation_energy_eV_per_formula_unit": {"HSE06": -1.55, "r²SCAN+rVV10": -1.46, "rev-vdW-DF2": -1.28}}, "formation_energy_when_neutral_eV": {"from O₂ gas, H₂ gas and α-S": {"HSE06": -0.07, "r²SCAN+rVV10": -0.22, "rev-vdW-DF2": -0.36}, "on the two limits": "They are lower bounds, since a guest's own compounds with the host's elements may form first, which can raise them by several eV.", "Ga-rich, with O from O₂ gas and H from H₂ gas": {"HSE06": -1.62, "r²SCAN+rVV10": -1.69, "rev-vdW-DF2": -1.64}, "S-rich, with O from O₂ gas and H from H₂ gas": {"HSE06": -0.07, "r²SCAN+rVV10": -0.22, "rev-vdW-DF2": -0.36}}, "charge_with_the_Fermi_level_at_mid_gap": {"HSE06": "+1", "screened hybrid": "+1", "r²SCAN+rVV10": "+1", "rev-vdW-DF2": "+1"}, "charges_stable_within_the_gap": {"HSE06": [1, 0, -1], "screened hybrid": [1, 0, -1]}, "charge_transition_levels": [{"transition": "(+1/0)", "from_the_vacuum_eV": {"HSE06": -4.78, "screened hybrid": -4.87, "r²SCAN+rVV10": -4.79, "rev-vdW-DF2": -4.94, "r²SCAN+rVV10 with spin–orbit coupling": -4.79}, "above_the_valence_band_eV": {"HSE06": 1.99, "screened hybrid": 2.47, "r²SCAN+rVV10": 1.7, "rev-vdW-DF2": 1.5, "r²SCAN+rVV10 with spin–orbit coupling": 1.7}, "below_the_conduction_band_eV": {"HSE06": 1.25, "screened hybrid": 1.83, "r²SCAN+rVV10": 1.1, "rev-vdW-DF2": 0.92, "r²SCAN+rVV10 with spin–orbit coupling": 1.1}}, {"transition": "(0/-1)", "caution": "Some of these results are doubtful; see the notes after them.", "from_the_vacuum_eV": {"HSE06": -4.57, "screened hybrid": -4.67, "r²SCAN+rVV10": -4.75, "rev-vdW-DF2": -4.74, "r²SCAN+rVV10 with spin–orbit coupling": -4.75}, "above_the_valence_band_eV": {"HSE06": 2.21, "screened hybrid": 2.67, "r²SCAN+rVV10": 1.74, "rev-vdW-DF2": 1.7, "r²SCAN+rVV10 with spin–orbit coupling": 1.74}, "below_the_conduction_band_eV": {"HSE06": 1.03, "screened hybrid": 1.63, "r²SCAN+rVV10": 1.06, "rev-vdW-DF2": 0.73, "r²SCAN+rVV10 with spin–orbit coupling": 1.06}, "notes_on_the_results": {"caution": ["In HSE06 at the charge -1 the group has parted, so this level includes breaking its bond."]}}], "agreement_of_the_methods": "HSE06, r²SCAN+rVV10 and rev-vdW-DF2 agree on the sign of the formation energy from the elements, and span 0.29 eV, or 81% of the largest. HSE06, screened hybrid, r²SCAN+rVV10 and rev-vdW-DF2 agree on its charge at mid-gap. From the vacuum, the 4 functionals' (+1/0) levels span 0.16 eV, or 5% of HSE06's gap. From the vacuum, the 4 functionals' (0/-1) levels span 0.18 eV, or 6% of HSE06's gap.", "states": [{"charge": 1, "method": "HSE06", "net_spin_μB": 0, "structure": "One O lies 0.46 Å inwards from a site of S, with 1 H at 0.97 Å and 3 Ga at 2.18 Å. One H lies 0.51 Å outwards from a site of S, with 1 O at 0.97 Å.", "Bader_charges_e": ["O -1.28", "H +0.60"], "one_electron_levels_in_the_gap_eV": {"HSE06": ["2.69: empty, 59% on Ga, 29% on S, 7% on O, 5% on H"], "r²SCAN+rVV10 with spin–orbit coupling": ["2.22 (×2): empty"]}, "charge_correction_eV": 0.8, "nearest_atoms": ["O 0.00 0.00 1.73", "H 0.00 0.00 2.70", "Ga 1.79 1.03 1.05", "Ga 0.00 -2.07 1.05", "Ga -1.80 1.04 1.05", "S 1.75 3.03 2.22", "S -1.75 -3.04 2.22", "S -3.50 0.00 2.22", "S -1.75 3.03 2.22", "S 1.75 -3.04 2.22", "S 3.50 0.00 2.22"]}, {"charge": 0, "method": "HSE06", "net_spin_μB": 1, "structure": "One O lies 0.17 Å inwards and 0.61 Å sideways from a site of S, with 1 H at 0.97 Å and 2 Ga at 1.98 Å. From it, that site's other neighbours are 1 Ga at 2.92 Å. One H lies 0.75 Å outwards and 0.89 Å sideways from a site of S, with 1 O at 0.97 Å.", "largest_moments_μB": ["Ga 0.37", "Ga 0.10", "O 0.05"], "Bader_charges_e": ["O -1.29", "H +0.59"], "one_electron_levels_in_the_gap_eV": {"HSE06": ["1.75: up, filled, 65% on Ga, 27% on S, 7% on O", "2.82: down, empty, 63% on Ga, 29% on S, 6% on O"], "r²SCAN+rVV10 with spin–orbit coupling": ["1.57: filled", "2.33: empty"]}, "nearest_atoms": ["O -0.12 0.07 2.10", "H 0.12 -0.07 3.02", "Ga -0.57 -1.64 1.21", "Ga 1.13 1.31 1.21", "Ga -2.50 1.44 1.08", "S 1.18 -2.76 2.28", "S 2.98 0.36 2.28", "S 1.09 3.40 2.28", "S -2.40 -2.65 2.28", "S -2.48 3.47 2.26", "S -4.24 0.41 2.26"], "next_states_found": [{"higher_by_eV": {"HSE06": 0.08}, "net_spin_μB": 1, "structure": "One O lies 0.20 Å inwards and 0.70 Å sideways from a site of S, with 1 H at 0.97 Å and 2 Ga at 1.96 Å. From it, that site's other neighbours are 1 Ga at 3.11 Å. One H lies 0.05 Å outwards and 0.24 Å sideways from a site of S, with 1 O at 0.97 Å."}, {"higher_by_eV": {"HSE06": 0.58}, "net_spin_μB": 1, "structure": "One O lies 0.57 Å inwards from a site of S, with 3 Ga at 1.92 and 1.96 (×2) Å. One H lies in the sheet's middle plane, bridging two atoms, with 2 Ga at 1.87 and 2.01 Å. Around a taken site of S, Ga–Ga has closed from 3.60 to 3.16 Å."}]}, {"charge": -1, "method": "HSE06", "net_spin_μB": 0, "structure": "One O lies 0.54 Å inwards and 0.08 Å sideways from a site of S, with 3 Ga at 1.90 and 1.96 (×2) Å. One H lies 0.42 Å from the sheet's middle plane, bridging two atoms, with 2 Ga at 1.87 and 1.89 Å. Around a taken site of S, Ga–Ga has closed from 3.60 to 2.95 Å.", "Bader_charges_e": ["O -1.30", "H -0.53"], "one_electron_levels_in_the_gap_eV": {"HSE06": ["0.08 (×2): filled, 64% on S, 35% on Ga", "0.86: filled, 43% on S, 42% on Ga, 14% on H"], "r²SCAN+rVV10 with spin–orbit coupling": ["0.08 (×4): filled", "0.83 (×2): filled"]}, "charge_correction_eV": 0.78, "nearest_atoms": ["O 0.89 0.52 1.68", "H -0.89 -0.52 0.36", "Ga 0.65 -1.32 1.04", "Ga -0.82 1.23 1.05", "Ga 2.47 1.43 1.14", "Ga -2.73 -1.58 1.24", "Ga -2.75 -1.59 -1.20", "Ga -0.94 1.58 -1.35", "Ga 0.90 -1.60 -1.36", "S -0.92 -2.60 2.29", "S -2.71 0.50 2.29", "S -0.98 -2.64 -2.32", "S -2.78 0.47 -2.31", "S 0.83 0.48 -2.46", "S 2.55 -2.53 2.25", "S -0.92 3.48 2.25", "S 2.57 3.52 2.23", "S 4.33 0.47 2.23", "Ga 2.59 1.50 -1.33"], "next_states_found": [{"higher_by_eV": {"HSE06": 0.09}, "net_spin_μB": 0, "structure": "One O lies 0.62 Å inwards from a site of S, with 3 Ga at 1.95 Å. One H lies 0.29 Å from the sheet's middle plane, leaning from its nearest atom, with 1 Ga at 1.82 Å."}, {"higher_by_eV": {"HSE06": 0.15}, "net_spin_μB": 0, "structure": "One Ga lies 0.99 Å sideways from a site of Ga, with 1 O at 1.96 Å, 1 S at 2.40 Å and 2 Ga at 2.48 and 2.51 Å. From it, that site's other neighbours are 1 S at 3.34 Å. One O lies 0.82 Å sideways from a site of S, with 1 H at 0.97 Å and 2 Ga at 1.94 and 1.96 Å. From it, that site's other neighbours are 1 Ga at 3.20 Å. One H lies 0.51 Å beyond the sheet's outer plane of atoms, leaning from its nearest atom, with 1 O at 0.97 Å. Those two sites are 2.33 Å apart."}]}], "lowest_neutral_shapes_of_the_search": [{"method": "r²SCAN+rVV10, roughly, in the small cell", "above_the_lowest_eV": 0.0, "net_spin_μB": 1, "structure": "One O lies 0.14 Å inwards and 0.61 Å sideways from a site of S, with 1 H at 0.97 Å and 2 Ga at 1.98 Å. From it, that site's other neighbours are 1 Ga at 2.88 Å. One H lies 0.76 Å outwards and 0.97 Å sideways from a site of S, with 1 O at 0.97 Å."}, {"method": "r²SCAN+rVV10, roughly, in the small cell", "above_the_lowest_eV": 0.07, "net_spin_μB": 1, "structure": "One O lies 0.21 Å inwards and 0.69 Å sideways from a site of S, with 1 H at 0.99 Å and 2 Ga at 1.96 Å. From it, that site's other neighbours are 1 Ga at 3.08 Å. One H lies 0.08 Å inwards and 0.29 Å sideways from a site of S, with 1 O at 0.99 Å."}, {"method": "r²SCAN+rVV10, roughly, in the small cell", "above_the_lowest_eV": 0.07, "net_spin_μB": 1, "structure": "One O lies 0.36 Å inwards and 0.40 Å sideways from a site of S, with 1 H at 0.97 Å and 2 Ga at 1.98 Å. From it, that site's other neighbours are 1 Ga at 3.34 Å. One H lies 0.61 Å outwards and 0.44 Å sideways from a site of S, with 1 O at 0.97 Å."}, {"method": "r²SCAN+rVV10, roughly, in the small cell", "above_the_lowest_eV": 0.37, "net_spin_μB": 1, "structure": "One O lies 0.54 Å inwards from a site of S, with 3 Ga at 1.94 (×2) and 1.95 Å. One H lies in the sheet's middle plane, leaning from its nearest atom, with 1 Ga at 1.86 Å. Around a taken site of S, Ga–Ga has closed from 3.58 to 3.13 Å."}], "run_times": ["r²SCAN+rVV10 single point in our DFT code (48 atoms): 14 s on 4 vCPUs (AMD EPYC).", "r²SCAN+rVV10 rough relaxations of the search, up to eight in turn, in our DFT code, 17 runs (49 atoms): 106 to 2,866 s each on 4 vCPUs (AMD EPYC, Intel Xeon).", "relaxations with a learned potential, and not DFT (49 atoms): 12 s on one shared H100.", "relaxations with the learned potential PET-MAD, and not DFT (49 atoms): 149 s on 16 vCPUs (Intel Xeon).", "r²SCAN+rVV10 single point in our DFT code, 5 runs (144 to 145 atoms): 40 to 201 s each on 16 vCPUs (AMD EPYC, Intel Xeon).", "r²SCAN+rVV10 relaxation in our DFT code, 13 runs (145 atoms): 81 to 584 s each on 16 vCPUs (AMD EPYC, Intel Xeon).", "HSE06 single point in our DFT code (144 atoms): 17 s on one H200.", "HSE06 relaxation in our DFT code, 9 runs (145 atoms): 14 to 38 s each on one H200.", "HSE06 search for a lower electronic state in our DFT code, 3 runs (145 atoms): 42 to 52 s each on one H200.", "r²SCAN+rVV10 search for a lower electronic state in our DFT code, 5 runs (145 atoms): 308 to 759 s each on 16 vCPUs (Intel Xeon).", "screened hybrid single point in our DFT code (144 atoms): 36 s on one H200.", "screened hybrid single point with a search for a lower electronic state in our DFT code, 3 runs (145 atoms): 53 to 120 s each on one H200.", "rev-vdW-DF2 single point in our DFT code (144 atoms): 67 s on 16 vCPUs (AMD EPYC).", "rev-vdW-DF2 relaxation with a search for a lower electronic state in our DFT code, 3 runs (145 atoms): 87 to 744 s each on 16 vCPUs (AMD EPYC, Intel Xeon).", "r²SCAN+rVV10 spin–orbit single point in our DFT code (144 atoms): 14 s on one H200.", "r²SCAN+rVV10 spin–orbit single point with a search for a lower electronic state in our DFT code, 3 runs (145 atoms): 13 to 36 s each on one H200.", "HSE06 search for a lower electronic state in our DFT code, in which at least one calculation stopped for want of memory, 2 runs (145 atoms): 1,101 to 1,215 s each on 16 vCPUs (AMD EPYC).", "HSE06 search for a lower electronic state in our DFT code, 2 runs (145 atoms): 818 to 1,497 s each on 60 vCPUs (AMD EPYC, Intel Xeon)."]}